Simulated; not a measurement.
{"formula": "YMnAlS4", "space_group": "Imma", "property": "lattice thermal conductivity", "of": {"temperature_K": 600}, "method": {"name": "the phonons' Boltzmann equation with three-phonon, four-phonon and isotope scattering but none by spins, and wave-like tunnelling between branches, on forces from r²SCAN", "program": "The DFT code, phono3py 4.13 and FourPhonon 1.3, with our own scripts for the force constants", "known_error": "In our test of r²SCAN near 300 K on 7 crystals with such strongly damped phonons, it was typically a factor of 1.4 from the measured value, and mostly too low. None of those was a metal or a magnet, or held hydrogen."}, "notes": ["The crystal is taken as perfectly ordered, and any mixing of its elements on one kind of site, as in a solid solution, would usually lower the conductivity, and greatly if their masses differ widely.", "The conductivity is a mean over directions, for the perfect lattice as it is at 0 K, whether or not that survives to this temperature.", "The force constants were fitted to the forces in 50 randomly displaced supercells, with Born charges found by perturbation theory with PBEsol+U, on the crystal as relaxed in that, with a U of 3.9 eV on Mn.", "The forces are those of the antiferromagnetic state that was calculated, at 0 K. Heat that the spins carry is left out, and so is their scattering of phonons. That scattering would lower the lattice's part, above all where the spins are disordered. In our test at 300 K, MnF₂, MnO and MnTe, and NiO and Fe₂O₃ with a U, came out at 0.7 to 1.4 times their measured conductivities, but Cr₂O₃ at 3.4 times.", "The strongest bonds set the cubic forces' share, which says little of a loosely held atom.", "The carriers' medians are weighted by the heat that each mode carries, and that of the free path needn't be the product of the other two. These medians follow whichever modes still carry the heat, so more scattering can raise them.", "Branches are counted from the lowest at each wavevector.", "The phonons' mesh has 630 wavevectors, and a listed mode's share of the heat is that of all its equivalent wavevectors together. The modes nearest Γ also stand for the longer waves that the mesh misses, so their shares, and those of the lowest frequencies, depend on the mesh. The four-phonon rates are sampled at random, so the lifetime and share of a mode that is scattered mostly that way can be far off.", "Tunnelling between branches is in the conductivity, and is left out of the shares of the heat and of the medians.", "An element's sites are numbered in the order in which the structure lists them.", "The heat capacity and the diffusivity too are the vibrations' alone.", "Wavevectors q are in the reciprocal axes of the conventional cell.", "The remaining notes are on the crystal's structure and ground state.", "r²SCAN can choose the wrong magnetic order, or give one to a crystal that really has none."], "caution": "Some of these results are doubtful; see the notes after them.", "values": {"conductivity_W_per_m_K": 1.9, "conductivity_by_axis_W_per_m_K": {"a": 1.9, "b": 2.0, "c": 1.8}, "isotopically_pure_conductivity_W_per_m_K": 1.9, "conductivity_in_100_nm_grains_W_per_m_K": 1.4, "conductivity_by_axis_within_one_100_nm_grain_W_per_m_K": {"a": 1.3, "b": 1.6, "c": 1.3}, "frequency_below_which_heat_is_carried_in_100_nm_grains_cm-1": {"50%": 54, "90%": 200}, "percent_of_heat_by_the_lowest_three_branches_in_100_nm_grains": 68, "lattice_thermal_diffusivity_mm2_per_s": 1.0, "isochoric_heat_capacity_MJ_per_m3_K": 1.89, "heat_carriers": {"median_free_path_nm": 33, "median_speed_km_per_s": 3.0, "median_lifetime_ps": 9.2, "percent_of_heat_capacity_that_carries_half_the_heat": 0.36}, "frequency_below_which_heat_is_carried_cm-1": {"50%": 44, "90%": 141}, "percent_of_heat_by_frequency_cm-1": {"0 to 25": 14, "25 to 50": 45, "50 to 75": 18, "75 to 100": 6, "100 to 125": 5, "125 to 150": 2, "150 to 175": 1, "175 to 200": 1, "200 to 225": 1, "225 to 250": 2, "over 250": 4}, "percent_of_heat_by_branch": {"1": 21, "2": 35, "3": 21, "4": 1, "5": 1, "6": 3, "7 to 42": 18}, "modes_that_carry_the_most_heat": [{"branch": 2, "at": "q = (1/9, 1/7, 1/5)", "equivalent_wavevectors": 8, "frequency_cm-1": 35, "speed_km_per_s": 3.2, "lifetime_ps": 22, "percent_of_heat": 3.8}, {"branch": 3, "at": "q = (1/9, 0, 0)", "equivalent_wavevectors": 2, "frequency_cm-1": 31, "speed_km_per_s": 6.0, "lifetime_ps": 24, "percent_of_heat": 3.7}, {"branch": 2, "at": "q = (0, 0, 1/5)", "equivalent_wavevectors": 2, "frequency_cm-1": 21, "speed_km_per_s": 3.3, "lifetime_ps": 57, "percent_of_heat": 3.6}, {"branch": 2, "at": "q = (1/9, 1/7, 0)", "equivalent_wavevectors": 4, "frequency_cm-1": 27, "speed_km_per_s": 3.3, "lifetime_ps": 33, "percent_of_heat": 3.4}, {"branch": 3, "at": "q = (1/9, 0, 1/5)", "equivalent_wavevectors": 4, "frequency_cm-1": 49, "speed_km_per_s": 5.9, "lifetime_ps": 10, "percent_of_heat": 3.3}, {"branch": 2, "at": "q = (1/9, 0, 0)", "equivalent_wavevectors": 2, "frequency_cm-1": 17, "speed_km_per_s": 3.4, "lifetime_ps": 67, "percent_of_heat": 3.2}, {"branch": 1, "at": "q = (1/9, 1/7, 0)", "equivalent_wavevectors": 4, "frequency_cm-1": 27, "speed_km_per_s": 3.2, "lifetime_ps": 32, "percent_of_heat": 3.0}, {"branch": 3, "at": "q = (0, 1/7, 0)", "equivalent_wavevectors": 2, "frequency_cm-1": 40, "speed_km_per_s": 6.1, "lifetime_ps": 12, "percent_of_heat": 2.6}], "heat_capacity_weighted_anharmonic_linewidth_percent_of_frequency": 6.9, "cubic_forces_at_classical_thermal_displacements_percent_of_harmonic": 28, "four_phonon_percent_of_heat_carrying_phonons_scattering": 18, "tunnelling_percent_of_conductivity": 20}, "structure": {"cell": {"a": 7.486, "b": 7.561, "c": 10.574}, "sites": [["Y", "4a", 0, 0, 0], ["Mn", "4c", 0.25, 0.25, 0.25], ["Al", "4e", 0, 0.25, 0.6299], ["S", "8h", 0, 0.0072, 0.256], ["S", "8i", 0.2425, 0.25, 0.4971]], "relaxed_in": "r²SCAN", "starting_structure": "a calculated one from the Alexandria database"}, "ground_state": {"method": "r²SCAN", "program": "dft", "energy_above_hull_meV_per_atom": 75, "magnetic_order": "antiferromagnetic"}, "notes_on_the_results": {"notes": ["The conductivity would be 20% higher without four-phonon scattering, and unchanged in the relaxation-time approximation.", "Our own correction for the longest sound waves, which phono3py's mesh samples poorly, gives 14% of the conductivity.", "The grains' walls are taken to scatter every phonon. The conductivity in grains includes 0.37 W/(m K) of tunnelling, which was calculated again with the walls' scattering added to the modes' widths. The values by axis within one grain include tunnelling.", "Tunnelling isn't calculated again for the mean values without four-phonon scattering and with one isotope of each element, but is held at 0.37 W/(m K).", "By the fitted force constants, the lowest optical mode at Γ is 63 cm⁻¹, with 42% of its kinetic energy on Y, 40% on Mn and 18% on S (13% on S2); and the lowest mode of the waves that double the cell, at q = (1/2, 0, 1/2), is 56 cm⁻¹, with 51% of its kinetic energy on Y, 29% on Mn and 20% on S (12% on S1). A mode can be low because its atoms are heavy, so these shares needn't show which atom is held most loosely.", "At 600 K its phonons are strongly damped. Heat then also shifts their frequencies, which is left out, and can change the value by a third or more.", "A separate calculation of its harmonic spectrum, by frozen waves, found no imaginary mode at its own wavevectors.", "The remaining notes are on the crystal's structure and ground state.", "Without a U, the gap in r²SCAN of a compound with moments on an open d shell can be several times too narrow."]}, "run_times": {"this_property": ["Drawing of randomly displaced supercells: 2 s on 4 vCPUs (AMD EPYC).", "r²SCAN single point, 54 runs (spin-polarised): from 19 s (84 atoms, 4 k-points) to 2.0 min (140 atoms, 2×2×2 k-mesh) on 16 vCPUs, summing to 44 min.", "PBEsol+U single point (28 atoms, 3×3×3 k-mesh, spin-polarised): 23 s on 4 vCPUs (AMD EPYC).", "PBEsol+U single point, 2 runs (28 atoms, spin-polarised): 15 s (72 k-points) and 20 s (64 k-points) on 16 vCPUs (AMD EPYC).", "PBEsol+U relaxation (28 atoms, 36 k-points, spin-polarised, 5 steps): 19 s on 16 vCPUs (AMD EPYC).", "PBEsol+U single point with band energies, 2 runs (28 atoms, 72 k-points, spin-polarised): 16 s (bands at 4 k-points) and 45 s (bands at 72 k-points) on 16 vCPUs (AMD EPYC).", "PBEsol+U DFPT permittivity and Born charges with their ground state (28 atoms, 72 k-points, further k-points of its own for the field's response, spin-polarised): 3.1 min on 16 vCPUs (AMD EPYC).", "phono3py and FourPhonon, phonon Boltzmann transport with three-phonon scattering and randomly sampled four-phonon processes, after a fit of force constants to given forces (14 atoms, 630 three-phonon q-points): 5.5 min on 16 vCPUs (AMD EPYC).", "Together these used 15 vCPU-hours."]}}